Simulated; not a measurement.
{"formula": "HfCo6Ge6", "space_group": "P6/mmm", "property": "orbital make-up of the electronic states", "method": {"name": "r²SCAN, with Löwdin's projections of the states", "program": "our DFT code", "known_error": "In our tests on 61 crystals, our DFT code and VASP agreed within 0.05 eV on a centre and 1 point on a share nine times in ten, but another choice of orbitals often changes a share by 10 to 60% of itself, and typically moves a centre by 0.1 eV, or by 0.3 for an early metal's d and 0.7 for a metal's p."}, "notes": ["Our DFT code projects the states on free atoms' orbitals, made orthogonal by Löwdin's method, and our own script averages over energy, so counts and shares are approximate.", "A shell's centre is the mean energy of the middle 80% of its filled states, over all its element's atoms, and its marks are the means around their 10% and 90% points. Its count includes its share of the bonds, so a formally empty shell has one too.", "Energies are from the Fermi level, and states are counted down to −12 eV, or −17 for Hf 5d, Ge 4s and Ge 4p. A shell may have gaps between its marks, so its centre is a mean and needn't be a level. Weight in a distant band can pull a mark far out, and the centre too.", "Densities of states are of both spins, and are converged to about 5%, except beside narrow peaks and in dips. Those at the Fermi level are averaged over about 0.1 eV, so beside a steep edge they take in its tail.", "The rest of the states lies in shells that aren't named, such as most elements' outer s, or in no orbital, as between the atoms. Most metals' empty p shells aren't projected on, so their neighbours' counts and shares take in part of that weight.", "These states are calculated without spin–orbit coupling, which would split Hf 5d.", "The remaining notes are on the crystal's structure and ground state.", "r²SCAN puts the magnetic metals Cr, Fe and Co too low in energy beside many of their compounds, so one that has been made can seem unstable, most of all where that element is among its competing phases."], "structure": {"cell": {"a": 5.006, "c": 7.682}, "sites": [["Hf", "1a", 0, 0, 0], ["Co", "6i", 0.5, 0, 0.2499], ["Ge", "2c", "1/3", "2/3", 0], ["Ge", "2d", "1/3", "2/3", 0.5], ["Ge", "2e", 0, 0, 0.34]], "relaxed_in": "r²SCAN", "starting_structure": "a calculated one from the Materials Project"}, "values": {"filled_shells": {"Hf 5d": {"electrons_per_atom": 3.3, "centre_eV": -3.46, "lower_mark_eV": -8.8, "upper_mark_eV": -0.5}, "Co 3d": {"electrons_per_atom": 8.0, "centre_eV": -1.9, "lower_mark_eV": -4.1, "upper_mark_eV": -0.6}, "Ge 4s": {"electrons_per_atom": 1.4, "centre_eV": -9.46, "lower_mark_eV": -12.3, "upper_mark_eV": -4.5}, "Ge 4p": {"electrons_per_atom": 2.9, "centre_eV": -4.43, "lower_mark_eV": -8.8, "upper_mark_eV": -1.8}}, "states_at_the_fermi_level_per_eV_per_atom": 0.5, "mean_states_per_eV_per_atom_in_ranges_from_the_fermi_level": {"−1.5 to 0 eV": 1.22, "−0.3 to 0 eV": 0.49, "0 to 0.3 eV": 0.43, "0 to 1.5 eV": 0.5}, "shares_at_the_fermi_level_percent": {"Co 3d": 60, "Ge 4p": 17, "Hf 5d": 15, "Ge 4s": 3, "the rest": 4}, "states_at_the_fermi_level_per_eV_per_atom_of_its_element": {"Hf 5d": 1.0, "Co 3d": 0.65, "Ge 4s": 0.035, "Ge 4p": 0.19}}, "ground_state": {"method": "r²SCAN", "program": "our DFT code", "energy_above_hull_meV_per_atom": 74, "magnetic_order": "none"}, "notes_on_the_results": {"notes": ["Within 1.5 eV of the Fermi level the density of states, per eV and atom and averaged over about 0.1 eV, is highest (2.56) at −0.80 eV. It stays above half of that from −1.08 to −0.58 eV. Within 1.5 eV of the Fermi level it is lowest (0.21) at +1.35 eV."]}, "run_times": {"this_property": ["Our DFT code, r²SCAN single point with density of states (13 atoms, 320 k-points, 2,025-point k-mesh for the density of states): 15 s on 16 vCPUs (AMD EPYC)."]}}